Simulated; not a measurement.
{"material": "amorphous SiO₂/largely crystalline HfO₂ with an oxide layer of 75% Al and 25% Ti", "family": "dipole layers between amorphous silica and largely crystalline hafnia", "design": {"dopant": "Al", "codopant": "Ti", "share": 25}, "added_cations_1e14_per_cm2": {"Al": 5.44, "Ti": 1.81}, "method": "Learned potentials made this structure. NEP89 quenched the two films, and PET-MAD relaxed them, and then, with every mass set to 25 u, melted the middle of the stack at 5000 K, held it at 3200 K for 4.5 ps, cooled it to 1400 K in 9 ps and then to 100 K, and relaxed it. r²SCAN at 500 eV (PAW, Γ point, dipole correction) then relaxed it for up to 12 steps, towards 0.12 eV/Å. Atoms tagged 0 stayed where the potentials put them, and those tagged 2 moved as one body. The undoped stacks' and crystalline oxides' values were calculated beforehand in the DFT code, with the same PAW files. A threshold shift is the vacuum step of a blank, which is the same stack with a layer of HfO₂, less this stack's.", "check_against_measurements": "This method missed its check: for six elements, differences between mean shifts were 0.32 V off, where 0.25 was allowed and predicting no change gives 0.44. That supports a large change's direction, and not its size. The other quantities are unchecked. Measured with Al alone, in other stacks: +40 mV for each 10¹⁴/cm² (Suarez-Segovia et al., IEEE Electron Device Letters), and +0.12 V for 0.56 nm of its oxide (Zheng et al., IEEE Transactions on Electron Devices, 2022). Measured with Ti alone, in other stacks: about +0.25 V for 1 nm of its oxide (Maeng et al., Applied Physics Letters 96, 082905, 2010).", "limits": "There is no silicon channel, gate metal or fixed charge, and the layer was put at the interface by hand. The potentials have no explicit long-range electrostatics. PET-MAD's energies favour large dipoles more than r²SCAN's do, so it probably exaggerates differences between layers. The slab's free faces can set its gap. The melt's height is fixed by an assumed volume for each oxide, which the added thickness mostly repeats.", "note": "This is one small glass. Its step scatters from glass to glass by 0.6 to 1.2 V, depending on the layer, so only the mean of many is a prediction. A state's shares are as the DFT code divides it among the atoms, and another division would give other shares.", "zero_of_the_shifts": "The blank only adds HfO₂ to HfO₂, which should shift nothing, yet its vacuum step lies 0.26 ± 0.05 V from that of the stack with no layer, for an unknown cause. So the zero of these shifts is unsure by about that much, and those from the blank were mostly more negative than the measured ones.", "threshold_shift_of_all_cells_V": {"mean": 0.167, "standard_error": 0.069, "cells": 128, "mean_from_the_stack_with_no_layer": 0.431}, "r2SCAN": {"vacuum_step_hafnia_less_silica_eV": -1.49, "slab_gap_eV": 3.912, "highest_filled_state_shares": {"O": 0.95, "Si": 0.0, "Hf": 0.05, "Al": 0.0, "Ti": 0.0}, "lowest_empty_state_shares": {"O": 0.23, "Si": 0.01, "Hf": 0.02, "Al": 0.02, "Ti": 0.72}, "threshold_shift_V": 0.522, "largest_force_left_eV_per_angstrom": 0.283, "dopants": {"Al": {"effective_coordination_number": 4.11, "oxygen_bond_angstrom": 1.791, "share_of_its_oxygens_on_Si": 0.5, "share_of_its_oxygens_on_Hf": 0.44}, "Ti": {"effective_coordination_number": 3.87, "oxygen_bond_angstrom": 1.803, "share_of_its_oxygens_on_Si": 0.62, "share_of_its_oxygens_on_Hf": 0.25}}, "Si_O_Si_bridges": 39, "oxygens_on_one_Si": 18, "O_O_bonds": 0}, "structure_from_the_learned_potentials": {"cell_angstrom": [10.5, 10.5, 29.0], "elements": "O O O Si O O Si O O Si Si Si O O Si Si O Si O Si O Si Si Si O O Si O Si O O O Si Si O O Si O O Si O O Si O O O O O O O O O O Si O Si Si O O Si O O O O O O O O Si O O O O Hf Hf O O O O O O O O Hf Hf O O Hf O O O Hf O O O O Hf Hf O O O O Hf O Hf O O O Hf O Hf Hf O O O O O Hf Hf Hf O O O Hf Hf O O Hf O Hf O O O Hf O Hf O O O O Hf O Hf O Al Ti Al Ti O O Al Al O O O Al O O O O O O O O Al", "tags": "011011110011110001000010000011011101011110111101000011001110011110001010212112212221211212111111112222111222212212111221122122111222221121122211111111111111111111111", "positions_angstrom": [[9.99, 1.163, 5.681], [6.706, 1.237, 11.159], [9.746, 0.636, 14.692], [6.334, 0.602, 7.471], [10.166, 8.232, 9.622], [8.628, 4.826, 12.457], [8.838, 3.456, 11.56], [1.41, 1.558, 10.229], [8.33, 4.993, 8.174], [7.31, 4.896, 9.438], [10.444, 2.041, 9.673], [4.361, 8.643, 10.258], [8.073, 9.414, 10.891], [3.193, 5.424, 12.877], [10.016, 8.405, 8.062], [2.273, 7.023, 7.291], [2.165, 5.665, 6.393], [7.305, 5.746, 12.188], [5.89, 4.426, 8.757], [10.462, 2.546, 6.47], [2.137, 4.033, 8.463], [7.879, 7.685, 6.248], [3.409, 4.337, 15.883], [8.198, 4.75, 6.557], [9.816, 9.944, 7.561], [5.176, 10.099, 6.919], [4.969, 8.501, 7.141], [7.59, 0.715, 6.453], [9.369, 2.163, 14.285], [7.284, 6.123, 10.536], [8.616, 7.689, 7.686], [4.446, 5.477, 15.52], [1.805, 4.814, 12.311], [9.527, 8.709, 11.036], [2.608, 6.528, 8.816], [7.706, 3.608, 10.386], [9.007, 10.452, 6.236], [9.527, 7.412, 11.986], [3.82, 4.686, 10.307], [7.726, 0.358, 10.24], [2.36, 0.481, 12.448], [3.49, 7.952, 6.697], [5.19, 0.944, 11.684], [6.91, 6.755, 13.408], [9.14, 1.107, 9.96], [6.964, 5.477, 16.175], [8.546, 9.016, 5.484], [10.161, 3.358, 10.605], [6.987, 0.029, 8.836], [0.841, 7.789, 7.34], [8.214, 6.169, 5.714], [1.482, 3.083, 6.11], [4.69, 7.329, 11.173], [4.55, 1.595, 14.797], [6.249, 7.796, 6.403], [5.566, 3.624, 7.358], [2.454, 5.142, 9.59], [5.009, 9.901, 11.128], [1.945, 3.196, 12.283], [2.477, 4.132, 6.878], [10.492, 2.224, 8.053], [8.938, 2.281, 12.688], [3.99, 1.878, 11.053], [2.778, 8.968, 10.321], [5.978, 4.759, 12.266], [5.664, 2.043, 7.671], [4.088, 3.887, 6.73], [4.992, 8.235, 8.73], [2.413, 1.811, 11.518], [6.736, 4.058, 6.31], [1.424, 5.371, 10.83], [9.41, 3.754, 6.127], [3.694, 0.269, 21.502], [8.964, 0.302, 19.401], [2.281, 5.526, 21.987], [0.33, 6.989, 18.393], [2.558, 8.919, 19.868], [8.902, 2.027, 23.466], [8.904, 9.023, 23.468], [2.579, 5.439, 19.774], [1.166, 0.276, 21.701], [6.417, 3.778, 21.702], [0.844, 9.027, 23.513], [6.643, 5.526, 18.289], [10.198, 0.276, 23.094], [9.548, 5.612, 15.783], [8.06, 5.517, 19.831], [2.282, 9.026, 21.987], [5.179, 1.317, 13.299], [8.903, 5.528, 23.469], [5.002, 9.279, 18.932], [9.238, 3.483, 19.412], [10.181, 1.761, 19.151], [8.089, 3.678, 17.718], [5.518, 7.162, 17.73], [7.683, 2.016, 19.837], [4.029, 7.399, 19.299], [6.527, 2.039, 17.699], [8.946, 7.27, 21.509], [3.652, 9.024, 23.46], [8.946, 0.272, 21.51], [0.844, 2.027, 23.515], [1.274, 8.907, 17.948], [5.653, 1.609, 15.996], [5.836, 6.886, 15.116], [6.418, 0.278, 21.701], [3.693, 3.773, 21.504], [1.165, 3.776, 21.699], [4.946, 7.276, 23.088], [3.2, 4.075, 17.538], [7.534, 9.027, 21.994], [2.28, 2.027, 21.986], [7.726, 8.892, 19.768], [6.092, 2.026, 23.515], [5.647, 3.825, 18.078], [4.98, 1.674, 18.915], [2.231, 0.116, 17.928], [4.945, 0.275, 23.087], [10.198, 3.776, 23.093], [1.643, 5.502, 17.989], [2.693, 2.148, 19.915], [1.167, 7.275, 21.701], [6.419, 7.278, 21.703], [4.043, 3.694, 19.379], [4.946, 3.776, 23.088], [6.092, 5.526, 23.516], [0.091, 9.752, 11.608], [6.739, 8.834, 17.887], [2.723, 7.36, 17.778], [7.532, 2.027, 21.993], [3.651, 2.024, 23.457], [3.653, 5.527, 23.458], [0.846, 5.525, 23.513], [10.198, 7.275, 23.093], [7.205, 8.262, 15.898], [9.277, 7.439, 19.496], [3.695, 7.272, 21.502], [0.182, 4.377, 18.511], [9.783, 9.013, 16.909], [8.943, 3.774, 21.51], [7.533, 5.527, 21.995], [6.092, 9.028, 23.515], [3.518, 0.33, 19.349], [3.532, 0.358, 15.011], [0.38, 4.802, 14.908], [4.526, 5.611, 11.66], [10.306, 9.639, 15.324], [2.903, 9.245, 14.543], [7.556, 0.238, 17.849], [8.179, 2.836, 15.193], [8.28, 4.338, 16.043], [0.237, 7.409, 13.219], [1.858, 5.011, 15.833], [3.68, 2.991, 15.023], [1.787, 8.383, 13.114], [1.791, 9.514, 11.655], [5.108, 5.617, 19.681], [10.307, 9.249, 19.479], [0.717, 5.599, 13.34], [9.857, 8.029, 14.625], [4.29, 8.195, 14.845], [1.522, 9.187, 15.761], [8.151, 7.164, 17.853], [0.116, 3.156, 14.592], [8.913, 7.499, 16.125]]}, "structure_after_r2SCAN": {"cell_angstrom": [10.5, 10.5, 29.0], "elements": "O O O Si O O Si O O Si Si Si O O Si Si O Si O Si O Si Si Si O O Si O Si O O O Si Si O O Si O O Si O O Si O O O O O O O O O O Si O Si Si O O Si O O O O O O O O Si O O O O Hf Hf O O O O O O O O Hf Hf O O Hf O O O Hf O O O O Hf Hf O O O O Hf O Hf O O O Hf O Hf Hf O O O O O Hf Hf Hf O O O Hf Hf O O Hf O Hf O O O Hf O Hf O O O O Hf O Hf O Al Ti Al Ti O O Al Al O O O Al O O O O O O O O Al", "tags": "011011110011110001000010000011011101011110111101000011001110011110001010212112212221211212111111112222111222212212111221122122111222221121122211111111111111111111111", "positions_angstrom": [[9.99, 1.163, 5.681], [6.784, 1.198, 11.094], [9.945, 0.382, 14.616], [6.334, 0.602, 7.471], [10.201, 8.241, 9.62], [8.654, 4.648, 12.479], [8.839, 3.319, 11.53], [1.479, 1.514, 10.112], [8.33, 4.993, 8.174], [7.31, 4.896, 9.438], [10.486, 1.975, 9.647], [4.363, 8.583, 10.228], [8.109, 9.341, 10.89], [3.25, 5.326, 12.835], [10.016, 8.405, 8.062], [2.273, 7.023, 7.291], [2.165, 5.665, 6.393], [7.366, 5.618, 12.179], [5.89, 4.426, 8.757], [10.462, 2.546, 6.47], [2.137, 4.033, 8.463], [7.879, 7.685, 6.248], [3.671, 3.833, 15.704], [8.198, 4.75, 6.557], [9.816, 9.944, 7.561], [5.176, 10.099, 6.919], [4.969, 8.501, 7.141], [7.59, 0.715, 6.453], [9.29, 1.784, 14.214], [7.318, 6.081, 10.559], [8.616, 7.689, 7.686], [4.728, 4.935, 15.321], [1.893, 4.71, 12.217], [9.546, 8.605, 11.055], [2.608, 6.528, 8.816], [7.744, 3.569, 10.34], [9.007, 10.452, 6.236], [9.551, 7.248, 11.931], [3.836, 4.666, 10.296], [7.788, 0.278, 10.208], [2.364, 0.441, 12.328], [3.49, 7.952, 6.697], [5.259, 0.858, 11.546], [7.007, 6.624, 13.376], [9.22, 0.996, 9.948], [7.369, 5.014, 15.846], [8.546, 9.016, 5.484], [10.195, 3.243, 10.639], [6.987, 0.029, 8.836], [0.841, 7.789, 7.34], [8.214, 6.169, 5.714], [1.482, 3.083, 6.11], [4.705, 7.288, 11.162], [4.612, 1.092, 14.607], [6.249, 7.796, 6.403], [5.566, 3.624, 7.358], [2.483, 5.137, 9.566], [5.073, 9.843, 10.995], [1.995, 3.097, 12.225], [2.477, 4.132, 6.878], [10.492, 2.224, 8.053], [8.942, 2.092, 12.646], [4.059, 1.822, 10.967], [2.785, 8.906, 10.314], [6.028, 4.64, 12.229], [5.664, 2.043, 7.671], [4.088, 3.887, 6.73], [4.992, 8.235, 8.73], [2.476, 1.734, 11.403], [6.736, 4.058, 6.31], [1.434, 5.318, 10.791], [9.41, 3.754, 6.127], [4.365, -0.253, 21.218], [9.551, -0.207, 18.976], [2.953, 5.004, 21.702], [0.773, 6.651, 17.798], [3.172, 8.422, 19.607], [9.574, 1.505, 23.182], [9.575, 8.501, 23.183], [3.197, 5.042, 19.523], [1.838, -0.246, 21.417], [7.089, 3.256, 21.418], [1.516, 8.505, 23.229], [7.178, 5.015, 18.005], [10.869, -0.246, 22.81], [9.854, 5.391, 15.655], [8.567, 5.018, 19.567], [2.954, 8.504, 21.703], [5.304, 1.064, 13.156], [9.574, 5.006, 23.185], [5.599, 8.736, 18.783], [9.755, 2.969, 19.116], [10.681, 1.3, 18.528], [8.651, 3.332, 17.432], [5.993, 6.658, 17.43], [8.384, 1.472, 19.629], [4.604, 6.837, 19.054], [6.979, 1.617, 17.086], [9.617, 6.748, 21.225], [4.324, 8.502, 23.176], [9.617, -0.251, 21.226], [1.515, 1.505, 23.23], [1.892, 8.48, 17.871], [5.683, 0.928, 15.802], [6.065, 6.466, 15.15], [7.09, -0.244, 21.417], [4.364, 3.251, 21.219], [1.836, 3.254, 21.414], [5.617, 6.754, 22.804], [3.555, 3.576, 17.346], [8.205, 8.505, 21.71], [2.952, 1.505, 21.702], [8.376, 8.403, 19.492], [6.763, 1.504, 23.231], [6.113, 3.358, 17.612], [5.6, 1.261, 18.628], [2.976, -0.393, 17.638], [5.616, -0.247, 22.803], [10.869, 3.253, 22.808], [2.115, 5.105, 17.832], [3.299, 1.627, 19.633], [1.839, 6.753, 21.416], [7.09, 6.756, 21.419], [4.631, 3.144, 19.069], [5.617, 3.254, 22.803], [6.764, 5.004, 23.231], [0.113, 9.578, 11.744], [7.272, 8.426, 17.703], [3.242, 6.864, 17.574], [8.204, 1.505, 21.709], [4.322, 1.502, 23.173], [4.324, 5.005, 23.174], [1.517, 5.003, 23.229], [10.869, 6.753, 22.808], [7.536, 7.878, 15.741], [9.851, 6.892, 19.178], [4.366, 6.75, 21.218], [0.67, 4.284, 18.818], [9.87, 8.927, 16.969], [9.614, 3.252, 21.226], [8.204, 5.005, 21.711], [6.764, 8.506, 23.23], [4.226, -0.146, 19.086], [3.59, -0.154, 14.624], [0.62, 4.568, 14.799], [4.602, 5.562, 11.646], [10.478, 9.401, 15.382], [3.042, 8.677, 14.513], [7.852, -0.122, 17.632], [8.035, 2.225, 15.203], [8.716, 3.898, 15.712], [0.314, 7.232, 13.113], [2.112, 4.49, 15.672], [3.77, 2.474, 14.859], [1.91, 8.139, 13.018], [1.829, 9.425, 11.673], [5.7, 5.05, 19.39], [10.934, 8.714, 19.319], [0.792, 5.407, 13.266], [10.068, 7.842, 14.583], [4.438, 7.682, 14.877], [1.671, 8.802, 15.746], [8.58, 6.68, 17.631], [-0.288, 3.083, 14.737], [9.186, 7.071, 15.941]]}, "run_times": ["melt and quench of 2 cells with the learned potential PET-MAD, 64 runs (165 atoms): 2,324 to 6,083 s each on 4 vCPUs (AMD EPYC, Intel Xeon).", "r²SCAN relaxation, 128 runs (165 atoms): 109 to 715 s each on 16 vCPUs (AMD EPYC, Intel Xeon).", "HSE06 single point, 4 runs (165 atoms): 461 to 932 s each on 16 vCPUs (AMD EPYC, Intel Xeon)."]}